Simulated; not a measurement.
{"formula": "Ag3Zn", "space_group": "I4/mmm", "property": "electric field gradients and quadrupole couplings", "method": {"name": "r²SCAN", "program": "dft", "known_error": "In our tests on 74 crystals, 83 quadrupole couplings of various elements lay typically 10% from the measured ones, and within 25% four times in five, though small ones can be far off."}, "notes": ["The gradients are for atoms at rest. Vzz is the tensor's principal value of largest size. A coupling is the size of eQVzz/h, for the isotope's tabulated quadrupole moment Q (Stone, IAEA, INDC(NDS)-0833, 2021). A site's number counts its element's sites in the structure's order."], "caution": "Some of these results are doubtful; see the notes after them.", "values": {"sites": {"Ag1": {"Vzz_1e21_V_per_m2": -2.5, "asymmetry": 0.0}, "Ag2": {"Vzz_1e21_V_per_m2": 1.29, "asymmetry": 0.0}, "Zn": {"Vzz_1e21_V_per_m2": -0.29, "asymmetry": 0.0, "Vzz_axis": "along c", "isotope": "67Zn", "quadrupole_coupling_size_MHz": 0.848, "highest_NQR_line_MHz": 0.254}}}, "structure": {"cell": {"a": 4.029, "c": 8.117}, "sites": [["Ag", "2a", 0, 0, 0], ["Ag", "4d", 0, 0.5, 0.25], ["Zn", "2b", 0, 0, 0.5]], "relaxed_in": "r²SCAN", "starting_structure": "a calculated one from the Materials Project"}, "ground_state": {"method": "r²SCAN", "program": "dft", "energy_above_hull_meV_per_atom": 18, "magnetic_order": "none"}, "notes_on_the_results": {"notes": ["At Zn, a coarser mesh of k-points changes the gradient by 10%.", "At Ag1 and Ag2, a coarser mesh of k-points may change the gradient by up to a quarter, or by 0.04 × 10²¹ V/m² where it is small."]}, "run_times": {"this_property": ["r²SCAN single point with electric field gradients (4 atoms, 16,000 k-points): 18 s on 16 vCPUs (Intel Xeon).", "r²SCAN single point with electric field gradients (4 atoms, 6,400 k-points): 41 s on 4 vCPUs (Intel Xeon).", "Together these used 7.5 vCPU-minutes."]}}